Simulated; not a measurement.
{"formula": "Ba2RhPt3Ge4", "space_group": "P-4m2", "property": "plasma frequency and Fermi velocity", "method": {"name": "r²SCAN", "program": "The DFT code and BoltzTraP2 26.3.1", "known_error": "In our tests on 28 metals, its plasma frequencies missed the measured ones by 13% in the median and were mostly too high, most of all in the magnets Fe and FeSn, at 1.7 and 2.6 times the measured."}, "notes": ["BoltzTraP2 interpolated the bands from 654 irreducible k-points. The sums over the Fermi surface are at 300 K, without spin–orbit coupling. The plasma frequency is Drude's, unscreened. All electrons are taken to have one mean free path λ, which isn't calculated. Correlations that make electrons heavier are left out."], "values": {"plasma_frequency_eV": 4.1, "rms_fermi_velocity_1e5_m_per_s": 4.91, "resistivity_times_mean_free_path_1e-16_ohm_m2": 15.1, "lowest_plasma_frequency_eV": 2.34, "highest_plasma_frequency_eV": 4.74, "resistivity_times_mean_free_path_along_best_axis_1e-16_ohm_m2": 11.0, "resistivity_times_mean_free_path_along_worst_axis_1e-16_ohm_m2": 60.2}, "structure": {"cell": {"a": 4.461, "c": 10.408}, "sites": [["Ba", "2g", 0, 0.5, 0.2537], ["Rh", "1a", 0, 0, 0], ["Pt", "1b", 0.5, 0.5, 0], ["Pt", "2g", 0, 0.5, 0.6185], ["Ge", "1c", 0.5, 0.5, 0.5], ["Ge", "1d", 0, 0, 0.5], ["Ge", "2g", 0, 0.5, 0.8825]], "relaxed_in": "r²SCAN", "starting_structure": "a calculated one from the Alexandria database"}, "ground_state": {"method": "r²SCAN", "program": "dft", "energy_above_hull_meV_per_atom": 59, "magnetic_order": "none"}, "notes_on_the_results": {"notes": ["The plasma frequency is 4.74 eV in the ab plane and 2.34 along c, with a root mean square of 4.10. On their own k-mesh, these sums have 0.55 states per eV and atom at the Fermi level.", "The resistivity times λ is 11.0 × 10⁻¹⁶ Ω m² in the ab plane and 60.2 along c, with a harmonic mean of 15.1."]}, "run_times": {"this_property": ["r²SCAN single point with band energies (10 atoms, 256 k-points, bands at 50 k-points): 40 s on 4 vCPUs (AMD EPYC).", "r²SCAN single point with band energies, 6 runs (10 atoms, 256 k-points): from 15 s (bands at 105 k-points) to 41 s (bands at 320 k-points) on 16 vCPUs (AMD EPYC), summing to 3.0 min.", "BoltzTraP2, band interpolation and Boltzmann transport, 4 runs (10 atoms, 8 bands): from 4 s (50 irreducible k-points) to 7 s (654 irreducible k-points) on 4 vCPUs (Intel Xeon), summing to 21 s.", "Together these used 52 vCPU-minutes."]}}